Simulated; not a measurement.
{"formula": "GeSi3O8", "space_group": "P3_221", "property": "quasiparticle band gap", "method": {"name": "G₀W₀ from r²SCAN, without phonons or spin–orbit coupling, but for the values that name the coupling", "program": "dft", "known_error": "In our tests on 11 crystals to which it gave over 7 eV, G₀W₀ from r²SCAN missed the measured band gap by 0.45 eV on average and by up to 0.9, and was too wide in all five oxides and too narrow in three of four fluorides."}, "notes": ["Those differ slightly, which adds to the error of any difference between the runs, and can by itself fail a check.", "For the gap with spin–orbit coupling, each band edge is moved as the coupling moves it in r²SCAN.", "Excitons absorb light below this gap: by some tens of meV in a covalent semiconductor, by up to several tenths of an eV in an oxide, and by 1 to 4 eV where molecular ions or separate groups, such as NO₂⁻ or VO₄³⁻, hold them.", "The DFT code gives the quasiparticle levels, and our own scripts extrapolate them in plane waves and k-points and interpolate them onto a denser mesh of k-points."], "caution": "Some of these results are doubtful; see the notes after them.", "structure": {"cell": {"a": 9.877, "c": 5.465}, "sites": [["Ge", "3a", 0.2359, 0, "2/3"], ["Si", "3a", 0.7296, 0, "2/3"], ["Si", "6c", 0.232, 0.5026, 0.6811], ["O", "6c", 0.0582, 0.8527, 0.5585], ["O", "6c", 0.0658, 0.3701, 0.5717], ["O", "6c", 0.1408, 0.7072, 0.2306], ["O", "6c", 0.2095, 0.6407, 0.7957]], "relaxed_in": "r²SCAN", "starting_structure": "an ordered model of a disordered alloy, made by putting other elements into a structure from the Materials Project or the Crystallography Open Database and relaxing it with the learned potential PET-OMat"}, "values": {"band_gap_eV": 8.85, "gap_type": "indirect, but nearly direct", "valence_top_at": "K", "conduction_bottom_at": "Γ", "least_direct_gap_eV": 8.89, "least_direct_gap_at": "Γ", "numerical_error_eV": 0.08, "quasiparticle_weight_at_valence_top": 0.81, "quasiparticle_weight_at_conduction_bottom": 0.87, "gap_between_the_same_states_in_r²SCAN_eV": 5.74, "gap_between_the_same_states_with_bare_exchange_eV": 15.9, "band_gap_with_spin_orbit_eV": 8.85, "least_direct_gap_with_spin_orbit_eV": 8.89}, "ground_state": {"method": "r²SCAN", "program": "dft", "energy_above_hull_meV_per_atom": 22, "band_gap_eV": 5.74, "magnetic_order": "none"}, "notes_on_the_results": {"notes": ["Other k-points, in another valley or along a flat band, lie so near an edge in energy that whether the gap is direct is too close to tell. Taken at face value, the valence band is 0.04 eV lower at Γ than at K.", "On 18 k-points, with the screening and the empty bands cut off at 100 eV, G₀W₀'s gap is an unconverged 8.36 eV. Extrapolating the mesh, from 9 and 18 points, changes that by −0.01 eV. Extrapolating the basis, by runs with harder PAW files and cutoffs of up to 260 eV on a coarser mesh, and by a remainder that is fitted to higher cutoffs in small cells, changes it by +0.50 eV. The numerical error is about ±0.08 eV, mostly from the basis.", "Spin–orbit coupling changes r²SCAN's gap by under 0.02 eV."]}, "run_times": {"this_property": ["G₀W₀@r²SCAN quasiparticle energies with their ground state, 2 runs (36 atoms, 1,160 bands, 100 eV screening cutoff): 25 s (9 k-points) and 84 s (18 k-points) on 16 vCPUs (AMD EPYC).", "G₀W₀@r²SCAN quasiparticle energies with their ground state (36 atoms, 2 k-points, 1,160 bands, 100 eV screening cutoff): 28 s on 4 vCPUs (AMD EPYC).", "G₀W₀@r²SCAN quasiparticle energies with their ground state, 2 runs (36 atoms, 2 k-points): 2.1 min (1,239 bands, 105 eV screening cutoff) and 7.8 min (2,333 bands, 165 eV screening cutoff) on 16 vCPUs (AMD EPYC).", "G₀W₀@r²SCAN quasiparticle energies with their ground state (36 atoms, 2 k-points, 4,507 bands, 260 eV screening cutoff): 22 min on 60 vCPUs (Intel Xeon).", "r²SCAN single point with band energies, 2 runs (36 atoms, 36 k-points): 33 s (bands at 1 k-point) and 45 s (bands at 5 k-points) on 4 vCPUs (Intel Xeon).", "r²SCAN+SOC single point with band energies (36 atoms, 36 k-points, with a search for the band edges over many further k-points): 33 s on 16 vCPUs (AMD EPYC).", "Together these used 26 vCPU-hours."]}}